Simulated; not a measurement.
{"formula": "LaY3Te6", "space_group": "P2_1/m", "property": "electric field gradients and quadrupole couplings", "method": {"name": "r²SCAN+rVV10", "program": "dft", "known_error": "In our tests on 74 crystals, 83 quadrupole couplings of various elements lay typically 10% from the measured ones, and within 25% four times in five, though small ones can be far off."}, "notes": ["The gradients are for atoms at rest. Vzz is the tensor's principal value of largest size. A coupling is the size of eQVzz/h, for the isotope's tabulated quadrupole moment Q (Stone, IAEA, INDC(NDS)-0833, 2021). A site's number counts its element's sites in the structure's order.", "Spin–orbit coupling is left out, which can move the gradients at and beside Te. In our tests it moved some heavy elements' by next to nothing, and Bi's in Bi₂Se₃ by over half.", "The remaining notes are on the crystal's structure and ground state.", "Without spin–orbit coupling, a narrow gap in r²SCAN+rVV10 of a compound of Sb, Te, Hg or Tl can be too wide as well as too narrow.", "With spin–orbit coupling a gap in r²SCAN+rVV10 is usually too narrow, so it needn't be nearer the real one than the gap without."], "caution": "Some of these results are doubtful; see the notes after them.", "values": {"sites": {"La": {"Vzz_1e21_V_per_m2": -2.47, "asymmetry": 0.83, "Vzz_axis": "at 83° to its shortest bond (to Te)", "isotope": "139La", "quadrupole_coupling_size_MHz": 12.3, "highest_NQR_line_MHz": 2.44}, "Y1": {"Vzz_1e21_V_per_m2": -1.48, "asymmetry": 0.97}, "Y2": {"Vzz_1e21_V_per_m2": -1.21, "asymmetry": 0.0}, "Y3": {"Vzz_1e21_V_per_m2": -3.12, "asymmetry": 0.06}, "Te1": {"Vzz_1e21_V_per_m2": -7.84, "asymmetry": 0.2}, "Te2": {"Vzz_1e21_V_per_m2": 2.85, "asymmetry": 0.86}, "Te3": {"Vzz_1e21_V_per_m2": 4.11, "asymmetry": 0.71}, "Te4": {"Vzz_1e21_V_per_m2": -5.2, "asymmetry": 0.15}, "Te5": {"Vzz_1e21_V_per_m2": -5.0, "asymmetry": 0.6}, "Te6": {"Vzz_1e21_V_per_m2": -8.0, "asymmetry": 0.09}}}, "structure": {"cell": {"a": 12.495, "b": 4.403, "c": 12.825, "beta": 109.35}, "sites": [["La", "2e", 0.0486, 0.25, 0.1974], ["Y", "2e", 0.1563, 0.25, 0.5839], ["Y", "2e", 0.4388, 0.25, 0.3354], ["Y", "2e", 0.6811, 0.25, 0.0004], ["Te", "2e", 0.1184, 0.25, 0.9669], ["Te", "2e", 0.39, 0.25, 0.5579], ["Te", "2e", 0.4839, 0.25, 0.1171], ["Te", "2e", 0.7375, 0.25, 0.7741], ["Te", "2e", 0.8031, 0.25, 0.2496], ["Te", "2e", 0.9151, 0.25, 0.5945]], "relaxed_in": "r²SCAN+rVV10", "starting_structure": "a calculated one from the Alexandria database"}, "ground_state": {"method": "r²SCAN+rVV10", "program": "dft", "energy_above_hull_meV_per_atom": 9, "magnetic_order": "none"}, "notes_on_the_results": {"notes": ["Where the asymmetry is near 1, Vzz's sign and axis say little.", "The remaining notes are on the crystal's structure and ground state.", "The ground state's band edges weren't searched for again with spin–orbit coupling, so its gap with that may be too wide."]}, "run_times": {"this_property": ["r²SCAN+rVV10 single point with electric field gradients (20 atoms, 60 k-points): 19 s on 16 vCPUs (AMD EPYC)."]}}